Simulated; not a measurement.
{"formula": "Li2SrNpSe4", "space_group": "P2/m", "property": "band gap", "method": {"name": "HSE06, without phonons or spin–orbit coupling", "program": "dft", "known_error": "We have no test on such magnets, and in our tests on four magnetic dioxides of actinides HSE06 missed the measured gap by 0.3 eV on average."}, "notes": ["Whether the gap is direct is judged in the zone of the magnetic cell, which is twice as large as the crystal's primitive cell and folds its bands.", "Spin–orbit coupling, which is left out, splits a partly filled f shell, and may change this gap markedly.", "The remaining notes are on the crystal's structure and ground state.", "A partly filled 5f shell has several states in r²SCAN, and a calculation can end in one that is up to 0.1 eV per atom above the lowest, with another gap and another ranking of the magnetic orders.", "The ground state's moments on neptunium are the spins alone, without the orbital moments that spin–orbit coupling brings. The real moments on neptunium, and their order, may be quite different, or they may vanish.", "r²SCAN puts the filled 5f levels of neptunium too high and the empty ones too low, so the real gap may be much wider than r²SCAN's.", "r²SCAN can choose the wrong magnetic order, or give one to a crystal that really has none."], "structure": {"cell": {"a": 6.925, "b": 4.196, "c": 7.36, "beta": 110.45}, "sites": [["Li", "1a", 0, 0, 0], ["Li", "1f", 0, 0.5, 0.5], ["Sr", "1e", 0.5, 0.5, 0], ["Np", "1g", 0.5, 0, 0.5], ["Se", "2m", 0.2451, 0, 0.721], ["Se", "2n", 0.2447, 0.5, 0.2646]], "relaxed_in": "r²SCAN", "starting_structure": "a calculated one from the Alexandria database"}, "values": {"band_gap_eV": 1.81, "gap_type": "indirect", "least_direct_gap_eV": 2.05, "band_gap_with_spin_orbit_eV": null}, "ground_state": {"method": "r²SCAN", "program": "dft", "energy_above_hull_meV_per_atom": 44, "band_gap_eV": 1.01, "band_gap_with_spin_orbit_eV": 0.99, "magnetic_order": "antiferromagnetic"}, "notes_on_the_results": {"notes": ["HSE06 with spin–orbit coupling isn't set up here for magnets. The change that the coupling makes in r²SCAN would leave a gap of 1.79 eV, but what it does to this partly filled shell there needn't hold in HSE06."]}, "run_times": {"this_property": ["HSE06 single point with band energies, with its SCF unconverged, 2 runs (16 atoms, 30 k-points, bands at 9 k-points, spin-polarised): 2.4 to 4.5 min each on 16 vCPUs (Intel Xeon).", "PBEsol+U single point, 2 runs (16 atoms, 8 k-points, spin-polarised): 14 s to 2.3 min each on 4 vCPUs (Intel Xeon).", "PBEsol+U search for the lowest filling of the orbitals (16 atoms, 8 k-points, spin-polarised, light settings): 98 s on 4 vCPUs (Intel Xeon).", "HSE06 single point with band energies (16 atoms, 30 k-points, bands at 9 k-points, spin-polarised): 23 min on 32 vCPUs (Intel Xeon).", "Together these used 14 vCPU-hours."]}}